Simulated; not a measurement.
{"formula": "TiTe0.485S1.515", "space_group": "P-3m1", "property": "random alloy", "of": {"alloy": "Ti(Te1-xSx)2", "x": 0.758}, "method": {"name": "r²SCAN+rVV10 on a special quasirandom cell of 99 atoms, at 0 K and without the entropy of mixing", "program": "The DFT code, and icet 4.0 for the arrangement", "known_error": "We have no test on such alloys, and in our tests on eight alloys of two metals, the mixing energy missed the measured or fitted one by 17 meV per atom on average, and by 48 in Cu–Au."}, "notes": ["Neither end member was found to have moments, and the cell was calculated without spin.", "The distances are means over each shared site's 3 nearest atoms.", "The formation energy is relative to ω-Ti (lower in r²SCAN+rVV10 than its usual form), trigonal Te and orthorhombic S₈."], "caution": "Some of these results are doubtful; see the notes after them.", "structure": {"cell": {"a": 3.489, "c": 6.193}, "sites": [["Ti", "1a", 0, 0, 0], [{"Te": 0.242, "S": 0.758}, "2d", "1/3", "2/3", 0.239]], "relaxed_in": "r²SCAN+rVV10", "starting_structure": "one between the relaxed TiTe2 and TiS2, both begun in the structure of TiTe2, which is a measured one from the Crystallography Open Database"}, "values": {"mixing_energy_meV_per_atom": 11.6, "interaction_parameter_eV_per_shared_site": 0.095, "formation_energy_eV_per_atom": -1.338, "density_g_per_cm3": 4.03, "volume_Å3_per_atom": 21.77, "volume_above_vegards_law_percent": 3.4, "mean_nearest_neighbour_distances_Å": {"Ti–Te": 2.77, "Ti–S": 2.42}}, "ground_state": {"method": "r²SCAN+rVV10", "program": "dft", "energy_above_hull_meV_per_atom": 58}, "notes_on_the_results": {"notes": ["Those differ slightly, which adds to the error of any difference between the runs, and can by itself fail a check.", "The cell has no gap in r²SCAN+rVV10, so HSE06 wasn't run.", "Among measured and predicted phases the hull is of Ti2S3 (Cc), Te and Ti7S12 (P-1), and lies 46 meV per atom below the end members in this structure, from which the mixing energy is taken.", "The mixing energy takes the end members on the cell's own k-points, and would be 11.3 meV per atom with them on their usual meshes. In our tests on small cells of metals, the k-points left errors of up to 4 meV per atom in the mixing energy.", "The structure is the supercell's average, in TiTe2's symmetry, and the atoms lie up to 0.42 Å from its sites. A learned potential took the relaxation's first steps, and DFT finished it."]}, "run_times": {"this_property": ["r²SCAN+rVV10 single point, 4 runs (3 atoms): from 6 s (450 k-points, light settings) to 8 s (450 k-points, spin-polarised, light settings) on 4 vCPUs (AMD EPYC), summing to 28 s.", "r²SCAN+rVV10 relaxation, 3 runs (3 atoms): from 9 s to 12 s (both of those: 576 k-points, spin-polarised, 6 steps) on 16 vCPUs (AMD EPYC), summing to 32 s.", "r²SCAN+rVV10 single point with band energies (3 atoms, 648 k-points, bands at 320 k-points): 15 s on 4 vCPUs (AMD EPYC).", "r²SCAN+rVV10 single point with density of states (3 atoms, 2,025 k-points): 15 s on 4 vCPUs (AMD EPYC).", "r²SCAN+rVV10+SOC single point with density of states (3 atoms, 2,025 k-points): 11 s on 16 vCPUs (AMD EPYC).", "The learned potential PET-MAD, first guess at the structure, which DFT may not use (3 atoms): 14 s on 4 vCPUs (AMD EPYC).", "r²SCAN+rVV10 single point, 12 runs: from 5 s (3 atoms, 288 k-points, light settings) to 63 s (3 atoms, 1,584 k-points) on 4 vCPUs (Intel Xeon), summing to 2.9 min.", "r²SCAN+rVV10 single point (99 atoms, 48 k-points): 7.6 min on 16 vCPUs (Intel Xeon).", "r²SCAN+rVV10 relaxation, 4 runs (3 atoms): from 7 s (196 k-points, 5 steps) to 10 s (375 k-points, 7 steps) on 4 vCPUs (Intel Xeon), summing to 35 s.", "r²SCAN+rVV10 relaxation (99 atoms, 2×2×2 k-mesh, 6 steps): 3.4 min on 16 vCPUs (Intel Xeon).", "r²SCAN+rVV10 single point with band energies, 4 runs (3 atoms): from 5 s (450 k-points, bands at 20 k-points) to 10 s (450 k-points, bands at 232 k-points) on 4 vCPUs (Intel Xeon), summing to 26 s.", "The learned potential PET-MAD, relaxations of the shaken end members, with the choice of their supercell (99 atoms): 78 s on 4 vCPUs (Intel Xeon).", "HSE06 single point with band energies (3 atoms, 196 k-points, bands at 3 k-points): 26 s on 16 vCPUs (AMD EPYC).", "HSE06 single point with band energies, 2 runs (3 atoms, bands at 3 k-points): 5 s (288 k-points) and 10 s (33 k-points) on 16 vCPUs.", "icet and the learned potential PET-MAD, search for a special quasirandom structure, and its relaxation to start DFT from (99 atoms): 79 s on 4 vCPUs (AMD EPYC).", "r²SCAN+rVV10+SOC single point with band energies (3 atoms, 33 k-points, bands at 3 k-points): 8 s on 4 vCPUs (Intel Xeon).", "Together these used 3.8 vCPU-hours.", "Of these, the runs added for a random alloy's supercell (methods run: r²SCAN+rVV10, a learned potential, HSE06, r²SCAN+rVV10+SOC) used 3.8 vCPU-hours.", "A calculation may also rest on runs that weren't added for it.", "Its runs, timed or not, include those on its pure end members."]}}